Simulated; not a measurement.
{"formula": "KCr3O8", "space_group": "C2/m", "property": "relaxed structure and formation energy", "method": {"name": "r²SCAN+U (U = 1 eV on Cr)", "program": "dft", "known_error": "On oxides and halides with a U in our tests, it missed measured formation enthalpies by 0.03 eV per atom and volumes by 1% on average. Its competing phases and elements may have used any of our builds. Put on one zero, their energies agreed within 0.13 meV per atom in nine of ten, but about one magnetic run in fifty ended in another state."}, "notes": ["A learned potential took the relaxation's first steps, and DFT finished it. No distortion of lower symmetry was looked for, except any that an order of spins or orbitals brings, so the crystal may be unstable against one.", "The hull is built from a list of measured and predicted phases of these elements, in the same method. Most of those were relaxed by a learned potential and then loosely by DFT, which in a few left the potential's cell as it was.", "The energies of the metals with a U, and of O₂, F₂ and Cl₂, each have a shift that is fitted to measured formation enthalpies.", "A label such as Cr1 counts that element's sites, in the structure's order.", "The formation energy is relative to bcc K, Cr's fitted energy and O₂'s fitted energy.", "Its gap is called direct or indirect in the zone of the magnetic cell, which is twice as large as the crystal's primitive cell and folds its bands.", "In our tests on oxides, the gap in r²SCAN with a U missed measured ones by 0.5 eV on average, and was about as often too wide as too narrow.", "r²SCAN+U can choose the wrong magnetic order, or give one to a crystal that really has none."], "structure": {"cell": {"a": 8.557, "b": 5.449, "c": 7.655, "beta": 95.12}, "sites": [["K", "2a", 0, 0, 0], ["Cr", "2c", 0, 0, 0.5], ["Cr", "4i", 0.374, 0, 0.7043], ["O", "4i", 0.2258, 0, 0.5537], ["O", "4i", 0.3167, 0, 0.897], ["O", "8j", 0.0179, 0.2489, 0.3183]], "relaxed_in": "r²SCAN+U (U = 1 eV on Cr)", "before_relaxation": {"source": "a measured one from the Crystallography Open Database", "space_group": "C2/m", "cell": {"a": 8.593, "b": 5.466, "c": 7.641, "beta": 96.65}, "sites": [["K", "2a", 0, 0, 0], ["Cr", "2c", 0, 0, 0.5], ["Cr", "4i", 0.375, 0, 0.707], ["O", "4i", 0.225, 0, 0.551], ["O", "4i", 0.318, 0, 0.892], ["O", "8j", 0.024, 0.25, 0.315]]}}, "values": {"formation_energy_eV_per_atom": -1.954, "energy_above_hull_meV_per_atom": 0, "band_gap_eV": 1.91, "gap_is_direct": false, "least_direct_gap_eV": 2.03, "density_g_per_cm3": 3.02, "volume_Å3_per_atom": 14.81, "magnetic_order": "antiferromagnetic", "kind_of_order_is_decided_in_this_method": true, "net_moment_μB_per_formula_unit": 0.0, "dimensions_of_bonding": 3, "is_polar": false, "nearest_neighbours_Å": {"Cr–O": 1.6, "K–O": 2.78}, "neighbours": {"K": "10 O (4 at 2.78, 2 at 2.89 and 4 at 3.21 Å)", "Cr1": "6 O (2 at 1.94 and 4 at 1.96 Å) [CrO₆ octahedron]", "Cr2": "4 O (1 at 1.60, 1 at 1.64 and 2 at 1.67 Å) [CrO₄ tetrahedron]", "O1": "2 Cr at 1.64 and 1.94 Å (148° apart)", "O2": "1 Cr at 1.60 Å and 3 K (1 at 2.89 and 2 at 3.21 Å)", "O3": "2 Cr at 1.67 and 1.96 Å (136° apart) and 1 K at 2.78 Å"}, "shortest_distances_of_other_pairs_Å": {"Cr–Cr": 3.37, "K–Cr": 3.64}, "lowest_mixture_of_other_formulas": [{"formula": "K2Cr2O7", "space_group": "C2/c", "share_of_atoms": 0.458, "formation_energy_eV_per_atom": -1.938, "structure_is_from": "the Materials Project"}, {"formula": "Cr5O12", "space_group": "Pbcn", "share_of_atoms": 0.354, "formation_energy_eV_per_atom": -1.84, "structure_is_from": "the Materials Project"}, {"formula": "CrO2", "space_group": "P4_2/mnm", "share_of_atoms": 0.188, "formation_energy_eV_per_atom": -2.077, "structure_is_from": "the Materials Project"}], "energy_above_that_mixture_meV_per_atom": -24}, "measured": ["Measured at an unlisted temperature: a = 8.593 Å, b = 5.466 Å, c = 7.641 Å and β = 96.65° (Acta Chemica Scandinavica 12, 1965, 1958; COD 1528206). The relaxed volume is 0.3% smaller. In the measured cell, the relaxed fractional coordinates put every atom within 0.07 Å of its measured place.", "The measured magnetic order is antiferromagnetic, by magnetic susceptibility (quoted by Vidya et al., Physical Review B, 2005).", "A real order can be non-collinear, or repeat over a longer distance than any of the few arrangements that are calculated.", "Measured: volume 14.89 Å³/atom (diffraction)."], "notes_on_the_results": {"notes": ["Through its 6 O, Cr1 shares corners with 6 Cr (Cr–O–Cr 136 to 148°). Through its 4 O, Cr2 shares corners with 3 Cr (Cr–O–Cr 136 to 148°). That count leaves out K.", "Learned potentials relaxed some other structures of this formula and put them higher, and DFT didn't calculate them. The nearest is in space group P2_1/m, and is estimated to lie about 105 meV per atom higher.", "The relaxed crystal is itself among the listed phases, one from the Materials Project, and the Materials Project or the COD lists a sample in its space group.", "Occupations of the d shells' natural orbitals, out of 1 for each spin, with U = 1 eV on Cr: Cr1, majority 0.96, 0.94 × 2, 0.30 × 2 and minority 0.24 × 2, 0.10, 0.09 × 2; Cr2, majority 0.45 × 3, 0.43 × 2 and minority 0.44 × 2, 0.43, 0.42, 0.39."]}, "run_times": {"relaxation_and_ground_state": ["r²SCAN+U single point, 7 runs (12 atoms): from 8 s (60 k-points, spin-polarised, light settings) to 11 s (64 k-points, spin-polarised, light settings) on 4 vCPUs (AMD EPYC), summing to 68 s.", "r²SCAN+U single point, 8 runs (spin-polarised): from 8 s (24 atoms, 30 k-points, light settings) to 22 s (24 atoms, 120 k-points) on 16 vCPUs (AMD EPYC), summing to 87 s.", "r²SCAN+U relaxation (12 atoms, 48 k-points, spin-polarised, 7 steps): 14 s on 16 vCPUs (AMD EPYC).", "r²SCAN+U single point with band energies, 2 runs (24 atoms, 120 k-points, spin-polarised): 22 s (bands at 37 k-points) and 38 s (bands at 113 k-points) on 16 vCPUs (AMD EPYC).", "Together these used 47 vCPU-minutes."]}}